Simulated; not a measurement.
{"formula": "C14H18N4O2S2Si", "space_group": "C2", "property": "refractive index and optical absorption", "method": {"name": "r²SCAN+rVV10 by independent particles, moved to HSE06's gap, without excitons, local fields, phonons or spin–orbit coupling", "program": "dft", "known_error": "In our tests on three crystals of molecules or rare-gas atoms the refractive index was 6 to 9% too high, partly because their relaxed cells are denser than the measured ones."}, "notes": ["Local fields, which are strong in a molecule or a molecular ion, would lower the index most along its bonds, and can halve the birefringence, though they hardly changed a carbonate's.", "The onsets rest on HSE06's gap, which is too narrow in such crystals, and leave out excitons, which lower a real edge and so take back much of that error, or reverse it. In our two tests, that gap lay 0.3 and 0.4 eV above the measured edge of absorption.", "Coordinates of k are in the reciprocal axes of the conventional cell.", "The remaining notes are on the crystal's structure and ground state.", "In a crystal of molecules, the gap in r²SCAN+rVV10 was typically 35 to 45% narrower than by G₀W₀ in our tests."], "structure": {"cell": {"a": 13.348, "b": 8.528, "c": 8.763, "beta": 122.83}, "sites": [["N", "4c", 0.0573, 0, 0.9216], ["N", "4c", 0.1398, 0.8386, 0.2256], ["H", "4c", 0.0324, 0.4769, 0.6855], ["H", "4c", 0.0477, 0.2485, 0.905], ["H", "4c", 0.0489, 0.2031, 0.6667], ["H", "4c", 0.1318, 0.8309, 0.654], ["H", "4c", 0.1353, 0.1694, 0.127], ["H", "4c", 0.1526, 0.5582, 0.679], ["H", "4c", 0.155, 0.0884, 0.6531], ["H", "4c", 0.1767, 0.4758, 0.8838], ["H", "4c", 0.1973, 0.1914, 0.8539], ["Si", "2a", 0, 0.8374, 0], ["C", "4c", 0.054, 0.1532, 0.9924], ["C", "4c", 0.0899, 0.697, 0.8149], ["C", "4c", 0.0924, 0.9845, 0.8081], ["C", "4c", 0.103, 0.8356, 0.7478], ["C", "4c", 0.1154, 0.5438, 0.7622], ["C", "4c", 0.1253, 0.1244, 0.7414], ["C", "4c", 0.2135, 0.8535, 0.381], ["O", "4c", 0.0576, 0.6881, 0.9307], ["S", "4c", 0.1843, 0.3763, 0.4093]], "relaxed_in": "r²SCAN+rVV10", "starting_structure": "a measured one from the Crystallography Open Database"}, "values": {"refractive_index_at_long_wavelengths": 1.78, "electronic_permittivity": 3.17, "refractive_index_at_589_nm": 1.84, "refractive_index_at_589_nm_by_polarisation": {"along a": 1.69, "along b": 1.86, "perpendicular to the ab plane": 1.95}, "birefringence_at_long_wavelengths": 0.226, "birefringence_at_589_nm": 0.259, "abbe_number": 17, "onset_of_direct_absorption_at_1_per_μm_eV": 3.57, "onset_above_band_gap_eV": 0.07, "onset_of_direct_absorption_at_10_per_μm_eV": 3.93, "direct_absorption_at_589_nm_per_μm": 0, "efficiency_of_an_ideal_solar_cell_0.5_μm_thick_by_direct_absorption_percent": 1.0}, "ground_state": {"method": "r²SCAN+rVV10", "program": "dft", "energy_above_hull_meV_per_atom": 208, "magnetic_order": "none"}, "notes_on_the_results": {"notes": ["Every transition is moved up by 0.77 eV, which makes the least direct gap 3.52 eV, as in HSE06. That is also its band gap, to within 0.02 eV.", "The transition across r²SCAN+rVV10's least direct gap, at the zone-boundary point k = (0.5, 0.5, −0.5), is weak: its Kane energy 2|p|²/m is 0.02 eV, as a mean over polarisations. The first transition at that point whose mean Kane energy is 1 eV or more lies 2.28 eV higher.", "Some polarisation reaches 1 per μm at 3.52 eV, and at 3.92 eV all of them do, a spread of 0.40 eV. The first polarisation lies at 20° from a and the last at 56° from a, 75° apart.", "Up to 11 eV, the mean ε₂, smoothed by 0.1 eV, has peaks of 3.6 at 4.1 eV, 0.96 at 4.9 eV, 4.4 at 6.2 eV and 6.4 at 6.6 eV."]}, "run_times": {"this_property": ["HSE06 single point with band energies (41 atoms, 3×3×3 k-mesh, bands at 5 k-points): 42 s on 16 vCPUs (AMD EPYC).", "r²SCAN+rVV10 single point with independent-particle optics (41 atoms, 48 k-points, 162 bands, k·p interpolation between the k-points): 30 s on 16 vCPUs (AMD EPYC).", "r²SCAN+rVV10 single point with independent-particle optics (41 atoms, 48 k-points, 1 k-point for the optics, 58 empty bands): 39 s on 16 vCPUs (Intel Xeon).", "Together these used 30 vCPU-minutes."]}}